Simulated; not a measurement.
{"formula": "Mg4B6O13", "space_group": "I-43m", "property": "large polarons", "method": {"name": "r²SCAN, by Fröhlich's model and Feynman's solution of it, from the band masses, the Born charges and the vibrations at Γ", "program": "dft", "known_error": "In our tests on six simple semiconductors and halides, the electrons' coupling lay within 20% of the value that follows from measurements in five (listed by Devreese, arXiv:cond-mat/0004497) and was half of it in CuCl (whose measured phonon we took from memory), and holes, edges of d or f bands and compounds of Pb, Bi or Po weren't tested."}, "notes": ["Masses are in electron masses, at the polar phonons' energy from each band edge, and α is the Fröhlich coupling. The model leaves out short-range forces, which can trap a carrier whatever its α.", "The remaining notes are on the crystal's structure and ground state.", "The gap in r²SCAN is typically 20 to 30% too narrow, by our tests."], "structure": {"cell": {"a": 7.48}, "sites": [["Mg", "8c", 0.1552, 0.1552, 0.1552], ["B", "12d", 0.25, 0.5, 0], ["O", "2a", 0, 0, 0], ["O", "24g", 0.1408, 0.1408, 0.4164]], "relaxed_in": "r²SCAN", "starting_structure": "a guess, made by putting other elements into another crystal's structure, and relaxing or resizing it with learned potentials"}, "values": {"electron_frohlich_coupling": 2.16, "electron_polaron_binding_meV": 215, "electron_polaron_mass_m_e": 0.95, "hole_frohlich_coupling": 7.1, "hole_polaron_binding_meV": null, "hole_polaron_mass_m_e": null, "mean_longitudinal_polar_phonon_meV": 97}, "ground_state": {"method": "r²SCAN", "program": "dft", "energy_above_hull_meV_per_atom": 19, "magnetic_order": "none"}, "notes_on_the_results": {"notes": ["ε∞ is 2.71 and ε₀ is 6.75, and 1/ε∞ − 1/ε₀, as a mean over directions, is 0.220. The longitudinal polar modes that screen most lie between 28 and 148 meV. One mean stands for them only roughly.", "Electrons, at Γ: the conductivity mass is 0.62, and α uses ⟨√m⟩² = 0.62. Summed over the polar modes, α is 2.16, and with a mean phonon of 97 meV the length √(ħ/2mω) is 7.9 Å. The polaron is bound by 215 meV, and its mass is 0.95.", "Holes, at N: the conductivity mass is 5.4, and α uses ⟨√m⟩² = 6.8. Summed over the polar modes, α is 7.10, and with a mean phonon of 97 meV the length √(ħ/2mω) is 2.4 Å. The polaron is bound by 803 meV, and its mass is 360. With the band's anisotropy, the coupling is taken to add to the polaron's mass as α = 9.10 would in a round band. By direction and band, the masses run from about 2.6 to 14 or more, so one mass stands for them only roughly. The polaron's binding and mass count as no value, since so strongly coupled a carrier may well trap itself and hop, which a large polaron's model doesn't describe."]}, "run_times": {"this_property": ["r²SCAN DFPT Γ-point phonons, permittivity and Born charges with their ground state (23 atoms, 4×4×4 k-mesh, further k-points of its own for the field's response): 23 s on 16 vCPUs (Intel Xeon).", "r²SCAN single point with band energies, 2 runs (23 atoms, 4×4×4 k-mesh, bands at 49 k-points): 6 to 12 s each on 16 vCPUs.", "Together these used 11 vCPU-minutes."]}}